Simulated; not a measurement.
{"formula": "Cd2PdNpO6", "space_group": "C2/m", "property": "electric field gradients and quadrupole couplings", "method": {"name": "r²SCAN+U (U = 1 eV on Np)", "program": "dft", "known_error": "In our tests on 74 crystals, none a known magnet or with a U, 83 quadrupole couplings lay typically 10% from the measured ones, but small ones can be far off, and in four salts with nearly degenerate d orbitals Fe's Mössbauer splittings were mostly 1.6 to 3 times too large."}, "notes": ["The gradients are for atoms at rest. Vzz is the tensor's principal value of largest size. A coupling is the size of eQVzz/h, for the isotope's tabulated quadrupole moment Q (Stone, IAEA, INDC(NDS)-0833, 2021). A site's number counts its element's sites in the structure's order.", "Spin–orbit coupling is left out, which can move the gradients at and beside Np. In our tests it moved some heavy elements' by next to nothing, and Bi's in Bi₂Se₃ by over half.", "The gradients are those of the magnetic state, whose order, uneven filling of the orbitals or slight distortion can give a site a gradient or an asymmetry that the structure's symmetry forbids. Where it makes a site's atoms differ, the largest is given. An NQR line leaves out the hyperfine field of that order, which would split it.", "The remaining notes are on the crystal's structure and ground state.", "The ground state's moments on neptunium are the spins alone, without the orbital moments that spin–orbit coupling brings. The real moments on neptunium, and their order, may be quite different, or they may vanish.", "r²SCAN+U can choose the wrong magnetic order, or give one to a crystal that really has none."], "caution": "The crystal's structure or ground state is in some doubt; see the notes after the results.", "structure": {"cell": {"a": 10.901, "b": 5.633, "c": 5.051, "beta": 116.38}, "sites": [["Cd", "4i", 0.2407, 0, 0.6844], ["Pd", "2a", 0, 0, 0], ["Np", "2d", 0, 0.5, 0.5], ["O", "4i", 0.3272, 0, 0.1605], ["O", "8j", 0.0918, 0.2384, 0.3244]], "relaxed_in": "r²SCAN+U (U = 1 eV on Np)", "starting_structure": "a calculated one from the Alexandria database"}, "values": {"sites": {"Cd": {"Vzz_1e21_V_per_m2": -10.7, "asymmetry": 0.72}, "Pd": {"Vzz_1e21_V_per_m2": null}, "Np": {"Vzz_1e21_V_per_m2": null}, "O1": {"Vzz_1e21_V_per_m2": 5.41, "asymmetry": 0.08, "Vzz_axis": "at 16° to its shortest bond (to Np)", "isotope": "17O", "quadrupole_coupling_size_MHz": 3.35, "highest_NQR_line_MHz": 1.0}, "O2": {"Vzz_1e21_V_per_m2": 5.32, "asymmetry": 0.06, "Vzz_axis": "towards a neighbouring Pd", "isotope": "17O", "quadrupole_coupling_size_MHz": 3.29, "highest_NQR_line_MHz": 0.987}}}, "ground_state": {"method": "r²SCAN+U", "program": "dft", "energy_above_hull_meV_per_atom": 32, "magnetic_order": "antiferromagnetic", "kind_of_order_is_decided_in_this_method": false}, "notes_on_the_results": {"notes": ["In 10²¹ V/m², Vzz comes out as −12.2 (asymmetry 0.09) at Pd. That isn't given as a value, since it's what is left of large parts that cancel, on which our codes have disagreed.", "In 10²¹ V/m², Vzz comes out as +50.3 (asymmetry 0.52) at Np. That isn't given as a value, since the f shell may be partly filled, and this calculation can't be relied on for which of its orbitals are filled.", "By Löwdin's projections, O1's p orbital along the axis of Vzz holds 1.51 electrons, and the two across it 1.64 each on average; O2's p orbital along the axis of Vzz holds 1.56 electrons, and the two across it 1.71 each on average. These counts move charge from anions to cations, so they compare only between sites with like neighbours, and to about 0.03 electron. In our tests an imbalance of under 0.2 electron followed the gradient poorly.", "The remaining notes are on the crystal's structure and ground state.", "The magnetic order is undecided, since the lowest states are too close to rank with confidence.", "The gap depends on the order: in r²SCAN+U and on the same k-points, another state, with a net moment of 1.0 μB per formula unit, has a gap that is 0.09 eV narrower.", "The electrons with a U may settle in several states, and this is the lowest that a search found in this cell."]}, "run_times": {"this_property": ["r²SCAN+U single point with electric field gradients (20 atoms, 160 k-points, spin-polarised): 2.4 min on 16 vCPUs (Intel Xeon).", "r²SCAN+U single point (20 atoms, 160 k-points, spin-polarised): 2.4 min on 16 vCPUs (Intel Xeon).", "Together these used 77 vCPU-minutes."]}}